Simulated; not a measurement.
{"formula": "SnO", "space_group": "P4/nmm", "property": "point defect", "of": {"defect": "Sb on Sn's site"}, "method": {"name": "r²SCAN+rVV10 supercell at one k-point, searched from several starting structures in PBEsol, relaxed in VASP, given its energies by single points in our DFT code, corrected for its size, and set against HSE06's band edges, with VASP's changes of energy in a larger supercell of 100 atoms", "program": "VASP 6.6.1 for the supercells' structures, with our DFT code for their energies, our DFT code for the band edges and the permittivity, and pydefect 0.10.1 for the correction", "known_error": "Twenty donors' levels were 0.15 eV from measured ones on average, but the seven deeper than 0.1 eV were 0.4 off and the worst 1.4; formation energies were 0.5 eV off for Schottky and Frenkel pairs, nearly all in halides, and a like calculation of neutral oxygen vacancies was 0.8 eV off; those tests had no larger supercell and no host whose gap r²SCAN closes. All those tests but the oxygen vacancies' had VASP's energies for the supercells, and not our DFT code's. The cells weren't relaxed again in our DFT code, which would usually change the energies only slightly."}, "notes": ["O₂ is taken as no richer than at 1000 K and 1 bar, and all else is at 0 K.", "The values leave out spin–orbit coupling."], "caution": "Some of these results are doubtful; see the notes after them.", "structure": {"origin_choice": 2, "cell": {"a": 3.794, "c": 4.767}, "sites": [["Sn", "2c", 0.25, 0.25, 0.2403], ["O", "2a", 0.75, 0.25, 0]], "relaxed_in": "r²SCAN+rVV10", "starting_structure": "a measured one from the Crystallography Open Database"}, "values": {"host_band_gap_eV": 0.27, "stable_charges": [1, 0], "further_charges_may_be_stable": true, "transition_levels": [{"charges": "+1/0", "above_valence_band_eV": 0.26, "below_conduction_band_eV": 0.01, "kind": "shallow donor"}], "formation_energy_with_fermi_level_at_valence_band_top_eV": {"+1": 0.82, "0": 1.08}, "formation_energy_with_fermi_level_in_mid_gap_eV": 0.96, "growth_for_these_energies": {"favours_the_defect": "most", "chemical_potentials_from_elements_at_0_K_eV": {"Sb": -0.02, "Sn": 0.0}, "in_equilibrium_with": ["the phases into which the crystal would decompose, in its place", "solid SnO₂ from the Materials Project", "solid SnSb from the Materials Project"]}}, "ground_state": {"method": "r²SCAN+rVV10", "program": "our DFT code", "energy_above_hull_meV_per_atom": 39, "magnetic_order": "none"}, "notes_on_the_results": {"notes": ["Charges from +1 to −3 were calculated, in a supercell of 48 atoms whose images lie 9.7 Å apart. There, at one mean-value k-point, away from Γ, VASP relaxed 15 defect structures with PBEsol, and then, with r²SCAN+rVV10, the best at each charge that the defect held. A relaxation stops, often at its first step in the second functional, once it is predicted to gain under 4 meV more in the first or 8 meV in the second, and that gain is counted. One that runs out of steps may have up to 50 meV left. The size correction (after Kumagai and Oba) uses a static permittivity of 12 to 22 by axis, from our DFT code's perturbation theory with r²SCAN. That functional gives this crystal next to no gap, so the permittivity is a rough one, from a coarse k-mesh that avoids the points of high symmetry.", "Aligned by the mean electrostatic potential, HSE06's valence-band top lies 0.16 eV below r²SCAN+rVV10's, and its conduction-band bottom 0.09 eV above r²SCAN+rVV10's, whose gap is 0.02 eV with the supercell's settings. Since its bands meet or nearly do, r²SCAN+rVV10's edges needn't be the same states as HSE06's, so whatever rests on them is rough. Unless it is said below, a deep level stays put while those edges move, so its depth changes by that edge's shift.", "The formation energies and levels are from single points in our DFT code with r²SCAN+rVV10, at the same k-point, on the structures that VASP relaxed: the perfect cell's and the defect's at charges of +1, −1, −2 and −3. The elements' energies are our DFT code's too, as the chemical potentials are. The structures, the spins, the orbitals that decide which states count, the band masses and the changes in the larger supercell are VASP's. So are r²SCAN's own gap and band edges above.", "With r²SCAN+rVV10, VASP also relaxed the states that are stable or nearly so in a larger supercell, of 100 atoms whose images lie 12.3 Å apart, and corrected them likewise. That changed their energies by −0.01 eV at +1. The results include those changes, while the structures and any other state's energy are the first cell's. Counting from the valence-band top, the first cell alone gave (+1/0) shallow, about 0.011 eV from the conduction-band bottom by a hydrogen-like model.", "The level (+1/0) is shallow: no deeper state of its electron was found by a search that began in PBEsol, and a hydrogen-like model with a calculated band mass of 0.28 free-electron masses binds it by roughly 0.011 eV.", "At a charge of +1, it has 4 O at 2.10 Å, where Sn had 4 O at 2.22 Å.", "These energies put the crystal 39 meV per atom above its competing phases of other formulas, so it is taken as level with them, which narrows the chemical potentials' range or fixes them.", "At a charge of −1 each of the search's usual starting structures that settled in PBEsol left the extra electrons in its conduction band, which lies too low, or just below it, in an orbital that reaches far from the defect. In the perfect supercell, the best of nine other k-points puts the lowest empty level 0.36 eV higher than the usual one does. So two distorted starting structures were relaxed again at that k-point, whose total energies can't be set against the usual one's. The lowest structure that kept those electrons localised was relaxed in r²SCAN+rVV10 at the usual k-point, and kept them there too. Their orbital's largest share, 32%, is on the added Sb.", "With the Fermi level at the valence-band top, the formation energy is 3.02 eV at a charge of −1, 3.81 eV at −2 and 4.65 eV at −3. By these runs those charges are never stable, and in a larger cell the defect may not keep them.", "A DX centre isn't ruled out, since the search tried only a few distorted starting structures at a charge of −1. With so narrow a gap in r²SCAN the bands are far from parabolic, so the band mass is rough, and so is a shallow level's depth. Only the nearest neighbours are listed, so longer bonds may be left out.", "The remaining notes are on the crystal's structure and ground state.", "Only estimates put some other structures of this formula higher, so one may still be lower. They rest partly on a stored DFT result in our DFT code's r²SCAN+rVV10, and partly on structures that a learned potential relaxed, and DFT didn't.", "The ground state's bands, in r²SCAN+rVV10, touch or overlap only slightly, and that functional can close a real gap."]}, "run_times": {"this_property": ["Our DFT code, r²SCAN single point, 2 runs (4 atoms): 3 s (150 k-points) and 3 s (588 k-points) on 4 vCPUs (AMD EPYC).", "Our DFT code, r²SCAN single point with band energies, 3 runs (4 atoms): from 3 s (320 k-points, bands at 12 k-points) to 4 s (320 k-points, bands at 175 k-points) on 4 vCPUs (AMD EPYC), summing to 10 s.", "Our DFT code, r²SCAN single point with band energies (4 atoms, 320 k-points, bands at 899 k-points): 4 s on 16 vCPUs (AMD EPYC).", "Our DFT code, HSE06 single point with band energies (4 atoms, 216 k-points, bands at 1 k-point): 10 s on 16 vCPUs (AMD EPYC).", "Our DFT code, r²SCAN DFPT permittivity and Born charges with their ground state (4 atoms, 108 k-points): 29 s on 4 vCPUs (AMD EPYC).", "Our DFT code, r²SCAN DFPT Γ-point phonons with their ground state (4 atoms, 108 k-points): 23 s on 4 vCPUs (AMD EPYC).", "pydefect, finite-size charge corrections, 18 runs: 1 to 3 s each on 4 vCPUs, summing to 39 s.", "Our DFT code, r²SCAN+rVV10 single point, 5 runs (48 atoms, 1 k-point): from 18 s (charged cell) to 39 s (spin-polarised, charged cell) on 4 vCPUs (Intel Xeon), summing to 2.0 min.", "Our DFT code, r²SCAN+rVV10 single point with band energies (4 atoms, 256 k-points, bands at 4 k-points): 6 s on 4 vCPUs (Intel Xeon).", "Its runs, timed or not, include those on the perfect crystal, and any on an element, but not those behind its hull of competing phases."]}}